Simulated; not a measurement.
{"title": "Infrared bands of the groups that end α-cristobalite SiO₂(101) with 4.9 single silanols per nm²", "sort": "a face's ending", "surface": "α-cristobalite SiO₂(101) with 4.9 single silanols per nm²", "series": [{"series": "faces that are ended with OH", "what_changes": "the surface", "here": "α-cristobalite SiO₂(101) with 4.9 single silanols per nm²"}], "method": {"structures": "The slab was cut from the bulk crystal, with two sheets of tetrahedra. Its lowest layers are held at the bulk's places, and their cut bonds are capped with H. Its top was annealed with the learned potential PET-MAD-S 1.6, and r²SCAN+rVV10 then chose among several forms. r²SCAN+rVV10 in our DFT code relaxed the slab. The periodic cell is 12.86 by 12.86 Å at 99°, with about 10 Å of vacuum along z. For this record each method relaxed all but the 40 held atoms again, in that same cell, by our quasi-Newton optimiser on VASP's forces, to 0.015 eV/Å unless a doubt says otherwise.", "dft": "Plane-wave PAW DFT in VASP 6.6.1, with a cutoff of 520 eV, the Γ point alone, Gaussian smearing of 0.01 eV, a dipole correction, and no spin unless a note says so. A value is r²SCAN+rVV10's unless it names another method.", "vibrations": "Each method's force constants are from central differences of its forces, at ±0.03 Å, or ±0.015 Å for an H on C, N, O, F or another H. Only the atoms whose positions are listed move: the top's ending groups, and usually the atoms that hold them. The others are held in place, and atoms that a translation of the slab relates share their constants.", "bands": "A band gathers nearby modes with one assignment, and gives their summed intensity and their mean wavenumber, weighted by the intensities of r²SCAN+rVV10's modes. Another method's modes, and those with every moving H replaced by D, are matched by overlap, and left out where that is poor. Modes under 300 cm⁻¹ aren't given, nor the slab's own, nor most that are dark because like groups move out of phase. A band's coupling is the kinetic energy that the held neighbours would have as free masses, as a share of its own. It's stated from 4%, where the band is less sure, and the band is left out from 8%, or from 30% for a ligand's own motion. Some that are given still lie among the slab's own phonons, and would mix with them.", "assignments": "Our code makes the assignments, by each bond's share of the potential energy and the bends' kinetic energies. Shares are rough for bends, and for bonds in a ring or a bridge, so a name with a share under half is unsure too. “On” lists a group's bonded neighbours, and a dash says nothing of a bond's order. A group is called hydrogen-bonded if its H points towards a C, N, O or F within 2.2 Å, and weakly so within 2.6 Å. Those limits are 2.3 and 2.9 Å for a heavier chalcogen or halogen, and 1.8 and 2.05 Å for a hydride. A force constant is the Cartesian one between the bond's two atoms, along the bond, and not a valence one.", "intensities": "An intensity is the usual double-harmonic one, per mole of cells, for only the named directions of the field. The normal one is from the slope of the whole cell's dipole, so it includes the slab's screening, and is that for a field in the vacuum. The in-plane one sums both directions, from PBEsol's Born charges by perturbation theory, with no dipole correction. These are rough on so few k-points, and what their sum misses zero by is taken off the slab's own heavy atoms.", "anharmonicity": "“With anharmonicity” is an estimate for stretches of H, which takes each bond as a Morse oscillator whose exponent is from DFT's forces at ±0.06 Å, with one exponent for all of a carbon's H. It's rough for hydrogen-bonded groups."}, "known_errors": ["Against 27 measured bands of groups on oxides and nitrides, mostly as powders or films, r²SCAN+rVV10's wavenumbers (with anharmonicity for stretches of H, and otherwise harmonic) are a median 1.5% off, or 27 cm⁻¹, with 11 too high. 25 are within 6%, and the worst is 9% off. Of 24 differences of 20 cm⁻¹ or more between like bands, 19 have the right sign, and their median error is 60%. 2 more measured bands couldn't be matched with a calculated one. 1 hadn't finished, and couldn't turn the verdict. That missed our marks, which were a median of 2.5%, nine in ten within 6%, four signs in five, and differences to 50%.", "Intensities weren't checked on surfaces. In 21 measured bands of 8 small gases, r²SCAN+rVV10's are a median 18% off, and lie between 0.7 and 1.6 times the measured ones, which are themselves unsure by 10 to 20%.", "On 10 structures, letting one more shell of atoms move moved the bands above 1200 cm⁻¹ by a median of under 0.1% (at most 0.9%), and moved or split the lower ones by a median 0.7% (at most 7.4%). The former's intensities of over 10 km/mol changed by a median of under 1% (at most 87%).", "On 10 structures, a cutoff of 800 eV with finer grids (or on a metal a finer k-mesh and semicore shells) moved the bands above 1200 cm⁻¹ by a median 0.4% (at most 0.9%), and moved or split the lower ones by a median 0.2% (at most 2.1%). The former's intensities of over 10 km/mol changed by a median 3% (at most 25%).", "Wavenumbers are unscaled, and are for this one structure at rest, with its periodic images moving in phase. Overtones, Fermi resonances, line widths, temperature, other conformers and sites, and coupling to groups that are held are all left out."], "on_this_surface": {"moving_atoms": "Si₈H₈O₈", "modes_given": "24 of 72", "bands": [{"assignment": "O–H stretch of weakly hydrogen-bonded OH on Si", "at": "O105 O106 O107 O108", "modes": 4, "harmonic_per_cm": {"r²SCAN+rVV10": 3770, "rev-vdW-DF2": 3626, "PBEsol": 3592, "HSE06-D3(BJ)": 3840}, "with_anharmonicity_per_cm": 3579, "harmonic_with_D_per_cm": 2746, "normal_intensity_km_per_mol": {"r²SCAN+rVV10": 14, "rev-vdW-DF2": 10, "PBEsol": 4.5, "HSE06-D3(BJ)": 22}, "in_plane_intensity_km_per_mol": {"PBEsol": 1500}, "bond_Å": {"r²SCAN+rVV10": 0.964, "rev-vdW-DF2": 0.976, "PBEsol": 0.979, "HSE06-D3(BJ)": 0.96}, "force_constant_eV_per_Å2": 48.8, "hydrogen_bond": "2.54 Å from H to O"}, {"assignment": "O–H stretch of weakly hydrogen-bonded OH on Si", "at": "O97 O98 O99 O100", "modes": 4, "harmonic_per_cm": {"r²SCAN+rVV10": 3692, "rev-vdW-DF2": 3538, "PBEsol": 3490, "HSE06-D3(BJ)": 3776}, "with_anharmonicity_per_cm": 3495, "harmonic_with_D_per_cm": 2690, "normal_intensity_km_per_mol": {"r²SCAN+rVV10": 74, "rev-vdW-DF2": 68, "PBEsol": 59, "HSE06-D3(BJ)": 92}, "in_plane_intensity_km_per_mol": {"PBEsol": 2100}, "bond_Å": {"r²SCAN+rVV10": 0.968, "rev-vdW-DF2": 0.981, "PBEsol": 0.984, "HSE06-D3(BJ)": 0.964}, "force_constant_eV_per_Å2": 47.0, "hydrogen_bond": "2.29 Å from H to O"}, {"assignment": "bend of OH on Si", "at": "O97 O98 O99 O100", "share_percent": 63, "mixed_with": "Si–O stretch of OH on Si (19%); motion of the slab's own bonds (17%)", "modes": 4, "harmonic_per_cm": {"r²SCAN+rVV10": 986, "rev-vdW-DF2": 978, "PBEsol": 993, "HSE06-D3(BJ)": 987}, "range_per_cm": [981, 986], "normal_intensity_km_per_mol": {"r²SCAN+rVV10": 3.7, "rev-vdW-DF2": 41, "PBEsol": 46, "HSE06-D3(BJ)": 7.8}, "in_plane_intensity_km_per_mol": {"PBEsol": 400}}, {"assignment": "Si–O stretch of OH on Si", "at": "O105 O106 O107 O108", "share_percent": 46, "mixed_with": "bend of OH on Si (30%); motion of the slab's own bonds (22%)", "modes": 4, "harmonic_per_cm": {"r²SCAN+rVV10": 953, "rev-vdW-DF2": 936, "PBEsol": 947, "HSE06-D3(BJ)": 961}, "range_per_cm": [953, 959], "normal_intensity_km_per_mol": {"r²SCAN+rVV10": 210, "rev-vdW-DF2": 40, "PBEsol": 50, "HSE06-D3(BJ)": 240}, "in_plane_intensity_km_per_mol": {"PBEsol": 190}, "bond_Å": {"r²SCAN+rVV10": 1.629, "rev-vdW-DF2": 1.644, "PBEsol": 1.641, "HSE06-D3(BJ)": 1.626}, "force_constant_eV_per_Å2": 26.5}, {"assignment": "bend of OH on Si", "at": "O105 O106 O107 O108", "share_percent": 48, "mixed_with": "Si–O stretch of OH on Si (36%); motion of the slab's own bonds (16%)", "modes": 1, "harmonic_per_cm": {"r²SCAN+rVV10": 939, "HSE06-D3(BJ)": 946}, "normal_intensity_km_per_mol": {"r²SCAN+rVV10": 760, "HSE06-D3(BJ)": 780}}, {"assignment": "Si–O stretch of OH on Si", "at": "O97 O98 O99 O100 O105 O106 O107 O108", "share_percent": 62, "mixed_with": "bend of OH on Si (20%); motion of the slab's own bonds (17%)", "modes": 7, "harmonic_per_cm": {"r²SCAN+rVV10": 889, "rev-vdW-DF2": 863, "PBEsol": 876, "HSE06-D3(BJ)": 897}, "range_per_cm": [889, 912], "harmonic_with_D_per_cm": 905, "normal_intensity_km_per_mol": {"r²SCAN+rVV10": 21, "rev-vdW-DF2": 7.3, "PBEsol": 5.9, "HSE06-D3(BJ)": 14}, "in_plane_intensity_km_per_mol": {"PBEsol": 1100}, "bond_Å": {"r²SCAN+rVV10": 1.63, "rev-vdW-DF2": 1.645, "PBEsol": 1.642, "HSE06-D3(BJ)": 1.628}, "force_constant_eV_per_Å2": 26.2}], "strongest_left_out_for_their_coupling": ["torsion of OH on Si"], "agreement": "rev-vdW-DF2's wavenumbers lie a mean 2.7% below r²SCAN+rVV10's, and it agrees on the order of 4 of 4 pairs of bands 20 to 200 cm⁻¹ apart. PBEsol's wavenumbers lie a mean 2.3% below r²SCAN+rVV10's, and it agrees on the order of 4 of 4 pairs of bands 20 to 200 cm⁻¹ apart. HSE06-D3(BJ)'s wavenumbers lie a mean 1.1% above r²SCAN+rVV10's, and it agrees on the order of 6 of 6 pairs of bands 20 to 200 cm⁻¹ apart.", "positions_Å": "Si73 4.93 7.49 11.13; Si74 1.21 10.67 11.13; Si75 -6.25 17.01 11.13; Si76 -2.52 13.84 11.13; Si81 4.99 12.28 11.49; Si82 1.26 15.45 11.49; Si83 8.72 9.11 11.49; Si84 -2.46 18.62 11.49; O97 5.18 8.18 12.59; O98 1.45 11.35 12.59; O99 -6.00 17.70 12.59; O100 -2.28 14.53 12.59; H101 6.09 8.13 12.93; H102 2.36 11.30 12.93; H103 -5.10 17.65 12.93; H104 -1.37 14.48 12.93; O105 4.64 11.54 12.90; O106 0.91 14.72 12.90; O107 8.37 8.37 12.90; O108 -2.81 17.89 12.90; H109 5.03 10.68 13.06; H110 1.30 13.85 13.06; H111 8.75 7.50 13.06; H112 -2.43 17.02 13.06"}, "run_times": ["r²SCAN+rVV10 relaxation in VASP, after a rough warm-up in PBEsol (112 atoms): 943 s on 32 vCPUs (AMD EPYC).", "r²SCAN+rVV10 force constants and dipole derivatives by finite differences in VASP, after a rough warm-up in PBEsol, 3 runs (112 atoms): 1,331 to 2,498 s each on 32 vCPUs (AMD EPYC).", "rev-vdW-DF2 relaxation in VASP, after a rough warm-up in PBEsol (112 atoms): 2,210 s on 16 vCPUs (Intel Xeon).", "rev-vdW-DF2 force constants and dipole derivatives by finite differences in VASP, after a rough warm-up in PBEsol, 3 runs (112 atoms): 1,168 to 2,138 s each on 16 vCPUs (AMD EPYC, Intel Xeon).", "PBEsol relaxation in VASP, after a rough warm-up in PBEsol (112 atoms): 687 s on 16 vCPUs (AMD EPYC).", "PBEsol force constants and dipole derivatives by finite differences in VASP, after a rough warm-up in PBEsol, 3 runs (112 atoms): 615 to 1,111 s each on 16 vCPUs (AMD EPYC, Intel Xeon).", "PBEsol Born charges by perturbation theory in VASP, after a rough warm-up in PBEsol (112 atoms): 3,663 s on 16 vCPUs (Intel Xeon).", "HSE06-D3(BJ) relaxation in VASP, after a rough warm-up in PBEsol (112 atoms): 4,424 s on 32 vCPUs (AMD EPYC).", "HSE06-D3(BJ) force constants and dipole derivatives by finite differences in VASP, after a rough warm-up in PBEsol, 3 runs (112 atoms): 7,100 to 10,031 s each on 32 vCPUs (AMD EPYC, Intel Xeon)."]}